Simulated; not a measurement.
{"formula": "Cu2FeV3(PO4)6", "space_group": "P1", "property": "Bader charges", "method": {"name": "r²SCAN+U (U = 2.5 eV on Fe and 1 eV on V), with Bader's analysis of the density", "program": "our DFT code", "known_error": "In our tests on over 100 crystals, our DFT code's and VASP's mean charges of an element differed by 0.01 e in the median, and by about 0.3 e at most, in perchlorates, where our DFT code's match a calculation with all the electrons."}, "notes": ["Sites are numbered by element in the order of the structure's list, and are given only where an element's atoms differ by 0.05 e or more.", "A Bader charge is not an oxidation state: in a salt it's usually smaller, and in an alloy it also counts how the atoms share the space.", "Our own script averages the atoms' charges, and gives any maximum of the density on a bond between two like atoms of a non-metal or metalloid to those atoms.", "Electrons between the atoms, as in an electride, count as an atom's unless the density has a maximum there.", "The remaining notes are on the crystal's structure and ground state.", "r²SCAN binds monovalent Cu in oxides too weakly against divalent Cu and the metal, by about 0.1 eV for each Cu atom in our test against measurement. So it makes Cu₂O unstable against CuO and Cu, though the real one is stable.", "r²SCAN+U can choose the wrong magnetic order, or give one to a crystal that really has none.", "With a U, an order of the d orbitals can distort a crystal far more than it really does."], "caution": "The crystal's structure or ground state is in some doubt; see the notes after the results.", "structure": {"cell": {"a": 8.333, "b": 8.397, "c": 8.508, "alpha": 91.29, "beta": 118.85, "gamma": 119.07}, "sites": [["Cu", "1a", 0, 0, 0], ["Cu", "1a", 0.0015, 0.5015, 0.5009], ["Fe", "1a", 0.7173, 0.6423, 0.358], ["V", "1a", 0.2868, 0.8583, 0.1442], ["V", "1a", 0.2881, 0.3593, 0.6442], ["V", "1a", 0.7203, 0.1455, 0.8601], ["P", "1a", 0.2102, 0.4597, 0.2539], ["P", "1a", 0.2166, 0.9569, 0.4653], ["P", "1a", 0.4934, 0.2469, 0.0376], ["P", "1a", 0.5134, 0.7523, 0.9641], ["P", "1a", 0.793, 0.0472, 0.5387], ["P", "1a", 0.7979, 0.5417, 0.7529], ["O", "1a", 0.0236, 0.2635, 0.0892], ["O", "1a", 0.0431, 0.7625, 0.4551], ["O", "1a", 0.1792, 0.4487, 0.4203], ["O", "1a", 0.1857, 0.9386, 0.2702], ["O", "1a", 0.1905, 0.1207, 0.5006], ["O", "1a", 0.1914, 0.6237, 0.1932], ["O", "1a", 0.3123, 0.0823, 0.0551], ["O", "1a", 0.3346, 0.5852, 0.772], ["O", "1a", 0.3715, 0.3054, 0.8755], ["O", "1a", 0.385, 0.813, 0.0022], ["O", "1a", 0.4275, 0.4908, 0.3123], ["O", "1a", 0.4433, 0.0054, 0.6224], ["O", "1a", 0.5723, 0.5028, 0.6891], ["O", "1a", 0.5727, 0.0088, 0.3765], ["O", "1a", 0.6069, 0.1729, 0.991], ["O", "1a", 0.6394, 0.6987, 0.1232], ["O", "1a", 0.6767, 0.4103, 0.2268], ["O", "1a", 0.6858, 0.916, 0.9379], ["O", "1a", 0.8196, 0.8868, 0.5081], ["O", "1a", 0.821, 0.3847, 0.8259], ["O", "1a", 0.824, 0.0738, 0.7339], ["O", "1a", 0.8288, 0.5463, 0.5892], ["O", "1a", 0.9764, 0.2446, 0.5562], ["O", "1a", 0.976, 0.7382, 0.917]], "relaxed_in": "r²SCAN+U (U = 2.5 eV on Fe and 1 eV on V)", "starting_structure": "a calculated one from the Materials Project"}, "values": {"mean_charges_e": {"Cu": 1.18, "Fe": 2.08, "V": 2.32, "P": 3.9, "O": -1.45}, "charges_of_unlike_sites_e": {"Cu1": 1.15, "Cu2": 1.21, "O1": -1.44, "O2": -1.48, "O3": -1.44, "O4": -1.43, "O5": -1.42, "O6": -1.43, "O7": -1.44, "O8": -1.44, "O9": -1.44, "O10": -1.42, "O11": -1.5, "O12": -1.45, "O13": -1.43, "O14": -1.44, "O15": -1.41, "O16": -1.5, "O17": -1.5, "O18": -1.44, "O19": -1.5, "O20": -1.43, "O21": -1.43, "O22": -1.48, "O23": -1.43, "O24": -1.45}, "mean_basin_volumes_Å3": {"Cu": 11.6, "Fe": 7.3, "V": 6.8, "P": 2.8, "O": 14.9}}, "ground_state": {"method": "r²SCAN+U", "program": "our DFT code", "energy_above_hull_meV_per_atom": 28, "magnetic_order": "ferrimagnetic", "kind_of_order_is_decided_in_this_method": false}, "notes_on_the_results": {"notes": ["The remaining notes are on the crystal's structure and ground state.", "The crystal's relaxation began in space group R3 with 36 atoms in the primitive cell, and didn't keep that symmetry.", "The magnetic order is undecided, since the lowest states are too close to rank with confidence.", "The ground state's Fermi level lies about 0.1 eV above a gap of about 0.4 eV, with 1 electron between them for every 36 atoms.", "The crystal comes out as a metal with its U, which suits insulators: a U favours moments, and an order of charges or orbitals that would open a gap can be missed."]}, "run_times": {"this_property": ["Our DFT code, r²SCAN+U single point with Bader charges (72 atoms, 108 k-points, spin-polarised): 24 min on 32 vCPUs (AMD EPYC)."]}}